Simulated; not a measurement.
{"film": "amorphous Ga–Zn oxide (Ga:Zn = 2:1)", "defect": "one added F", "series": "Added F atoms in amorphous Ga–Zn oxide (Ga:Zn = 2:1), from site to site", "method": "Plane-wave PAW DFT in our DFT code, at the one k-point (¼, ¼, ¼) and at the film's own fixed lattice. r²SCAN found the structures, with the middle of a smooth cutoff at 330 eV in the searches and then at 540 eV. HSE06, DD-PBE0 and HISS are single points at those structures, at 510 eV. DD-PBE0 has 1/ε∞ = 0.313 of exact exchange, by the film's calculated ε∞, and HISS is a double range-separated hybrid. An even number of electrons was relaxed without spin, and then tested for a lower magnetic state in r²SCAN, but not in the hybrids. \"HSE06, relaxed\" is no single point, but has each structure converged again in HSE06. At each charge DFT relaxed starting structures about the site. Where a first round of those gave a form of the wanted sort, with an even number of electrons, a learned potential proposed more. The lowest form of that sort was taken, which needn't be the lowest in the cell. Where hops were searched, it then settled, step by step, into any lower minimum that it reaches with its charge kept, either over less than 0.2 eV or, if that minimum is no hop away, by a way no higher than its lowest hop. The film wasn't annealed about it. Only the ion F⁻ was searched, between the film's atoms or in the place of an O that it pushes out. The first starts lay within about 3.5 Å of the chosen O, and were followed wherever they relaxed to. A formation energy has the Fermi level at the same method's conduction edge, counts F from ½F₂ at rest, and has Kumagai and Oba's correction for a charge's images. The edges are from a 2×2×2 mesh through Γ. Electrons that spread over more than a quarter of the atoms are the band's, and give no value. Atoms' charges and spins, lengths and harmonic wavenumbers are r²SCAN's, the last with all but the defect's own atoms held. A free energy adds the ideal gases, those atoms' modes and an O₂'s spin states, less the chosen O's three modes for each O of the film that those atoms include or replace, and no other change in the film's vibrations or edges. To see whether the glass itself had relaxed, each of r²SCAN's forms was undone and relaxed, which can miss a gain. A form one hop away wasn't, and may include one. It's the end of a hop that was recorded, and others may end lower. In, Ga and Zn count as bonded to O, F or N within 2.65, 2.35 and 2.5 Å, and to Cl within 0.35 more. Two anions are bonded within 2.1 Å, or 2.3 with Cl. A metal's count of O leaves out an added O₂. Its bond to O is broken or made if it passes that length by 0.15 Å on both sides. Coordinates are in Å from the middle of the defect's anions, or from the O that has most of a lone hole, as are a form's distances to the chosen site and to other forms. The film's change leaves out any atom that is added or taken out, with its bonds.", "film's_making": "The film is modelled by 8 cubic, periodic and stoichiometric cells of 168 atoms, with no surface and no hydrogen of their own. A learned potential cooled each from a melt, at 10 K/ps from 1,900 to 700 K, at no pressure. r²SCAN relaxed the cells to zero pressure, though a cube keeps a shear stress of about 1 GPa, and aged them: it put a vacancy (neutral, and +2) or a proton at each O, or a hydride beside each metal atom, relaxed, undid that and relaxed again, and kept any form that was over 0.04 eV lower with no O–O or metal–metal bond. A wider search can still find lower ones. A sputtered or ALD film isn't made so, and its structure may differ.", "known_errors": "At 30 sites of ten such defects in three compositions, r²SCAN's search was repeated with up to twice the starts and other random shakes. Of their 55 forms, 51 kept their energy within 0.05 eV. The other four differed by 0.3 to 0.5 eV (20 to 35% of r²SCAN's mean gap), two each way, so a search can miss a lower form. In cells four times as large, relaxed again in r²SCAN at the lower cutoff and with no new search, 55 formation energies moved by 0.13 eV, and 39 levels by 0.12 (root mean squares; both about 9% of that gap). Those of charged added O, of two holes and of two trapped electrons moved by up to 0.5. At the same structures, 16 r²SCAN levels differed in VASP by 0.04 eV, and 47 formation energies by 0.08 (root mean squares; 3 and 6% of that gap).", "lab_check": "No energy or level of this defect in an amorphous film was compared with a measurement, so those and their trends with composition are unchecked. In crystals, the enthalpies of making ZnF₂ and GaF₃ from their metals' oxides and F₂, with O₂ given off, were compared with measured ones, at 298 K and with r²SCAN's harmonic modes. HSE06's were 2.5% off (0.05 eV for each F; a root mean square), within our bar of 0.2 eV, r²SCAN's and DD-PBE0's 3%, and HISS's 6%. HSE06's gap of amorphous InGaZnO₄ is 21% under measured ones, and DD-PBE0's and HISS's are 8 to 9% over.", "cell": {"atoms": "Ga48 Zn24 O96", "side_Å": 12.84, "film's_density_g/cm³": 5.08}, "site": "cell 6, site 112, an O that was chosen at random, apart from its cell's others", "cell's_gap_eV": {"r²SCAN": 2.04, "HSE06": 3.28, "DD-PBE0": 4.63, "HISS": 4.24, "HSE06, relaxed": 3.31}, "calculated_static_permittivity_in_the_correction": 10.4, "charges": [{"charge": "−1", "starting_structures": "45", "it_is": "a fluoride ion", "its_anions": [{"atom": "F", "its_metals_(and_how_many_O_each_has)": "Ga at 1.96 Å (4 O), Zn at 1.99 Å (3 O)", "Bader_charge_e": -0.79}], "from_the_chosen_site_Å": 5.41, "film's_change": {"furthest_move": "O by 0.60 Å", "move_over_0.5_Å": "1 O", "bonds_made": "1 Ga–O"}, "atoms_within_3.5_Å_xyz": "F 0.00 0.00 0.00; Ga 0.84 0.42 1.72; Zn 1.58 -0.79 -0.91; O -0.83 1.28 1.99; O 2.35 -0.45 0.92; Zn -0.80 -2.68 -0.32; O 0.90 -2.52 -1.14; O -1.43 -2.35 1.50; O 2.23 0.32 -2.27; O 0.88 -1.10 2.91; Ga -0.89 2.92 1.12; O -3.26 -0.47 0.57; O 1.82 1.96 2.13; O 0.33 3.42 -0.18", "its_own_atoms'_wavenumbers_cm⁻¹": [404, 342, 113], "formation_energy_eV": {"r²SCAN": -3.31, "HSE06": -3.36, "DD-PBE0": -3.96, "HISS": -3.86, "HSE06, relaxed": -3.37}, "of_which_the_images'_correction_in_r²SCAN_eV": 0.12, "to_add_for_a_free_energy_eV": {"against": "1 bar of F₂", "100 °C": 0.32, "250 °C": 0.44}}], "note_on_the_runs": "A run of rough relaxations has up to four, with the time of all and the steps of the longest.", "run_times": ["rough r²SCAN relaxations of a search, in our DFT code, 14 runs (168 to 169 atoms): 83 to 1,759 s each on 4 vCPUs (AMD EPYC, Intel Xeon).", "relaxations with a learned potential, and not DFT (169 atoms): 4 s on one shared H100.", "r²SCAN relaxation and single point, in our DFT code, 2 runs (168 to 169 atoms): 210 to 221 s each on 8 vCPUs (AMD EPYC).", "single points in HSE06, DD-PBE0, HISS, with the search for lower states, in our DFT code, 2 runs (168 to 169 atoms): 38 to 45 s each on one H100.", "HSE06 relaxation and single point, in our DFT code, 2 runs (168 to 169 atoms): 21 to 24 s each on one H100.", "r²SCAN force constants by finite differences, in our DFT code, 2 runs (168 to 169 atoms): 173 to 290 s each on 8 vCPUs (AMD EPYC, Intel Xeon).", "the molecule F₂ in each method, with its modes, in our DFT code (2 atoms): 292 s on 8 vCPUs (AMD EPYC).", "single points in r²SCAN, HSE06, DD-PBE0, HISS, with the search for lower states, in our DFT code (168 atoms): 120 s on one H100.", "single points in HSE06, with the search for lower states, in our DFT code (168 atoms): 36 s on one H100."]}